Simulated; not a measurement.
{"formula": "Cu2Mn3TiS8", "space_group": "R-3m", "property": "plasma frequency and Fermi velocity", "method": {"name": "r²SCAN", "program": "The DFT code and BoltzTraP2 26.3.1", "known_error": "In our tests on 28 metals, its plasma frequencies missed the measured ones by 13% in the median and were mostly too high, most of all in the magnets Fe and FeSn, at 1.7 and 2.6 times the measured."}, "notes": ["BoltzTraP2 interpolated the bands from 1652 irreducible k-points. The sums over the Fermi surface are at 300 K, without spin–orbit coupling. The plasma frequency is Drude's, unscreened. All electrons are taken to have one mean free path λ, which isn't calculated. Correlations that make electrons heavier are left out.", "These are the figures of the magnetic order that is given, and can change much with that order.", "The remaining notes are on the crystal's structure and ground state.", "Without a U, r²SCAN can turn an insulating sulfide or selenide with moments into a metal, as r²SCAN did GaV₄S₈ in our tests, though most such metals had no gap in HSE06 either.", "r²SCAN can give a metal moments that are too large, or that the real one lacks, and can choose the wrong order."], "structure": {"cell": {"a": 7.067, "c": 17.031}, "sites": [["Cu", "6c", 0, 0, 0.376], ["Mn", "9d", 0.5, 0, 0.5], ["Ti", "3a", 0, 0, 0], ["S", "6c", 0, 0, 0.244], ["S", "18h", 0.1586, 0.8414, 0.0859]], "relaxed_in": "r²SCAN", "starting_structure": "a calculated one, made by putting other elements into a structure from the Materials Project or the Crystallography Open Database and relaxing it with the learned potential PET-OMat"}, "values": {"plasma_frequency_eV": 1.77, "rms_fermi_velocity_1e5_m_per_s": 2.26, "resistivity_times_mean_free_path_1e-16_ohm_m2": 39.3, "lowest_plasma_frequency_eV": 1.66, "highest_plasma_frequency_eV": 1.97, "resistivity_times_mean_free_path_along_best_axis_1e-16_ohm_m2": 30.9, "resistivity_times_mean_free_path_along_worst_axis_1e-16_ohm_m2": 45.5, "spin_polarisation_of_current_percent": 100}, "ground_state": {"method": "r²SCAN", "program": "dft", "energy_above_hull_meV_per_atom": 5, "magnetic_order": "ferromagnetic"}, "notes_on_the_results": {"notes": ["The plasma frequency is 1.66 eV in the ab plane and 1.97 along c, with a root mean square of 1.77.", "The resistivity times λ is 45.5 × 10⁻¹⁶ Ω m² in the ab plane and 30.9 along c, with a harmonic mean of 39.3.", "The mean plasma frequency is 1.77 eV for the majority spin and 0.06 eV for the minority spin, which add in squares. In these sums the two spins have 0.41 and 0.00 states per eV and atom. With one relaxation time, the current's spin polarisation is 100%, in favour of the majority spin."]}, "run_times": {"this_property": ["r²SCAN single point with band energies, 13 runs (14 atoms, 7×7×7 k-mesh, spin-polarised): from 16 s (bands at 111 k-points) to 62 s (bands at 320 k-points) on 16 vCPUs (AMD EPYC), summing to 8.1 min.", "BoltzTraP2, band interpolation and Boltzmann transport, 5 runs (14 atoms, 15 bands): from 5 s (44 irreducible k-points) to 23 s (1,652 irreducible k-points) on 4 vCPUs (AMD EPYC), summing to 46 s.", "Together these used 2.2 vCPU-hours."]}}